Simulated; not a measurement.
{"formula": "NaAgRhF6", "space_group": "P4_2nm", "property": "magnetic ground state among collinear orders", "method": {"name": "r²SCAN", "program": "dft", "known_error": "On oxides and halides that come out as metals without a U in our tests, it told rightly whether a magnet has a net moment or is an antiferromagnet in 25 of 44, and gave moments to 32 of 38 that have no magnetic order. Its competing phases and elements may have used any of our builds. Put on one zero, their energies agreed within 0.13 meV per atom in nine of ten, but about one magnetic run in fifty ended in another state."}, "notes": ["The moments are spins alone, and a site's is that within a sphere whose radius is about 0.4 of its atom's shortest bond. That holds only a third to three quarters of a 4d or 5d ion's spin.", "A label such as F1 counts that element's sites, in the structure's order.", "Without a U, r²SCAN can turn an insulating oxide or halide with moments into a metal.", "r²SCAN can give a metal moments that are too large, or that the real one lacks, and can choose the wrong order."], "caution": "Some of these results are doubtful; see the notes after them.", "values": {"magnetic_order": "ferromagnetic", "kind_of_order_is_decided_in_this_method": true, "net_moment_μB_per_formula_unit": 1.0, "magnetisation_T": 0.092, "site_moments_μB": {"Ag": 0.24, "Rh": 0.38, "F1": 0.05, "F3": 0.05}, "spin_polarisation_at_fermi_level_percent": -100, "whole_band_gap_of_the_insulating_spin_eV": 2.52, "list_of_orders": [{"order": "parallel spins", "energy_meV_per_magnetic_atom": 0}, {"order": "spins opposed in all of the Ag–Rh pairs at 3.46 Å, none at 3.88 Å and none of the Rh–Rh pairs at 4.99 Å", "energy_meV_per_magnetic_atom": 6.6}, {"order": "spins opposed in all of the Ag–Rh pairs at 3.46 Å, half at 3.88 Å and all of the Rh–Rh pairs at 4.99 Å", "energy_meV_per_magnetic_atom": 11.3}]}, "structure": {"cell": {"a": 4.986, "c": 10.178}, "sites": [["Na", "2a", 0, 0, 0], ["Ag", "2a", 0, 0, 0.3268], ["Rh", "2a", 0, 0, 0.6664], ["F", "4c", 0.1819, 0.1819, 0.8114], ["F", "4c", 0.184, 0.184, 0.5248], ["F", "4c", 0.2261, 0.2261, 0.1607]], "relaxed_in": "r²SCAN", "starting_structure": "a calculated one from the Alexandria database"}, "ground_state": {"method": "r²SCAN", "program": "dft", "energy_above_hull_meV_per_atom": 0}, "notes_on_the_results": {"notes": ["By their coarse meshes of k-points, the list's energies can be several meV off.", "The polarisation is averaged over about 0.1 eV, and is negative since it favours the minority spin.", "This is the lowest state found from 13 collinear starts. The list's distances and energies, per Ag or Rh atom, are from rougher runs with fewer k-points, on the structure relaxed from parallel spins. With the two compared states relaxed and with the full k-points, the best other state lies 6.0 meV per Ag or Rh atom higher. The list leaves out further states, from +11.9 up.", "It is a half-metal, with its gap in the majority spin.", "The ground state leaves out spin–orbit coupling, which is strong on Rh, and can change or remove the moments, and with them the order and any gap."]}}